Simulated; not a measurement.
{"formula": "Sr2InTaO6", "space_group": "Fm-3m", "property": "refractive index and optical absorption", "method": {"name": "r²SCAN by independent particles, moved to HSE06's gap, without excitons, local fields, phonons or spin–orbit coupling", "program": "dft", "known_error": "In our tests on 54 crystals with direct gaps over 1.2 eV, it missed the refractive index measured below the gap by 3% on average, while Abbe numbers were about a quarter too high, and absorption near the edge was often only half the measured."}, "notes": ["The onsets share the error of HSE06's gap. In our tests on 35 oxides of early transition metals to which it gave over 4 eV, HSE06's gap was always wider than the measured one, mostly an edge of absorption, by 1.0 eV on average.", "The remaining notes are on the crystal's structure and ground state.", "In a wide-gap oxide of Ti, V, Nb, Ta, Mo or W, the gap in r²SCAN is typically 0 to 15% below the measured edge of absorption, by our tests.", "With spin–orbit coupling a gap in r²SCAN is usually too narrow, so it needn't be nearer the real one than the gap without."], "caution": "Some of these results are doubtful; see the notes after them.", "values": {"refractive_index_at_long_wavelengths": 1.96, "electronic_permittivity": 3.82, "refractive_index_at_589_nm": 1.99, "abbe_number": 40, "onset_of_direct_absorption_at_1_per_μm_eV": 6.07, "onset_above_band_gap_eV": 0.11, "onset_of_direct_absorption_at_10_per_μm_eV": 6.3, "direct_absorption_at_589_nm_per_μm": 0, "efficiency_of_an_ideal_solar_cell_0.5_μm_thick_by_direct_absorption_percent": 0.0}, "structure": {"cell": {"a": 8.174}, "sites": [["Sr", "8c", 0.25, 0.25, 0.25], ["In", "4a", 0, 0, 0], ["Ta", "4b", 0.5, 0.5, 0.5], ["O", "24e", 0.2589, 0, 0]], "relaxed_in": "r²SCAN", "starting_structure": "a calculated one from the Materials Project"}, "ground_state": {"method": "r²SCAN", "program": "dft", "energy_above_hull_meV_per_atom": 38, "magnetic_order": "none"}, "notes_on_the_results": {"notes": ["Every transition is moved up by 1.05 eV, which makes the least direct gap 5.96 eV, as in HSE06. That is also its band gap.", "The transition across r²SCAN's least direct gap, at Γ, is forbidden or nearly so: its Kane energy 2|p|²/m is under 0.01 eV. The first transition at that point whose mean Kane energy is 1 eV or more lies 0.64 eV higher.", "Up to 13 eV, the mean ε₂, smoothed, has peaks of 6.4 at 7.1 eV, 6.5 at 7.9 eV, 3.7 at 10.5 eV and 3.8 at 11.8 eV.", "Spin–orbit coupling, which is left out, narrows the least direct gap by 0.07 eV, and may move the onsets by as much.", "The remaining notes are on the crystal's structure and ground state.", "The crystal lies 38 meV per atom above another structure of this formula, a measured one (COD 1544359) in space group P2_1/c."]}, "run_times": {"this_property": ["HSE06 single point (10 atoms, 4×4×4 k-mesh): 8 s on 16 vCPUs (AMD EPYC).", "r²SCAN single point with independent-particle optics, 2 runs (10 atoms, 5×5×5 k-mesh): 6 s (1 k-point for the optics, 35 empty bands) and 37 s (46 empty bands) on 4 vCPUs (AMD EPYC).", "Together these used 5.0 vCPU-minutes."]}}